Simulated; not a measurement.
{"formula": "TiPdIn", "space_group": "Cmcm", "property": "electric field gradients and quadrupole couplings", "method": {"name": "r²SCAN", "program": "our DFT code", "known_error": "In our tests on 74 crystals, none a known magnet or with a U, 83 quadrupole couplings lay typically 10% from the measured ones, but small ones can be far off, and in four salts with nearly degenerate d orbitals Fe's Mössbauer splittings were mostly 1.6 to 3 times too large."}, "notes": ["The gradients are for atoms at rest. Vzz is the tensor's principal value of largest size. A coupling is the size of eQVzz/h, for the isotope's tabulated quadrupole moment Q (Stone, IAEA, INDC(NDS)-0833, 2021).", "Spin–orbit coupling is left out, which can move the gradients at and beside In. In our tests it moved some heavy elements' by next to nothing, and Bi's in Bi₂Se₃ by over half.", "The gradient at Pd is what is left of large parts that cancel. In our repeats of gradients over 0.3 × 10²¹ V/m² that passed our other checks, our DFT code's and VASP's sizes differed by over a quarter at 3 of 36 sites of Pd and 12 of 55 of Pt.", "The gradients are those of the magnetic state, whose order, uneven filling of the orbitals or slight distortion can give a site a gradient or an asymmetry that the structure's symmetry forbids. Where it makes a site's atoms differ, the largest is given. An NQR line leaves out the hyperfine field of that order, which would split it.", "The remaining notes are on the crystal's structure and ground state.", "r²SCAN can give a metal moments that are too large, or that the real one lacks, and can choose the wrong order."], "caution": "Some of these results are doubtful; see the notes after them.", "values": {"sites": {"Ti": {"Vzz_1e21_V_per_m2": 1.69, "asymmetry": 0.73, "isotope": "49Ti", "quadrupole_coupling_size_MHz": 10.1, "highest_NQR_line_MHz": 2.04}, "Pd": {"Vzz_1e21_V_per_m2": -2.96, "asymmetry": 0.1, "isotope": "105Pd", "quadrupole_coupling_size_MHz": 47.3, "highest_NQR_line_MHz": 14.1}, "In": {"Vzz_1e21_V_per_m2": -10.7, "asymmetry": 0.19, "Vzz_axis": "along a", "isotope": "115In", "quadrupole_coupling_size_MHz": 200, "highest_NQR_line_MHz": 33.2}}}, "structure": {"cell": {"a": 4.36, "b": 11.1, "c": 4.321}, "sites": [["Ti", "4c", 0, 0.0921, 0.25], ["Pd", "4c", 0, 0.7561, 0.25], ["In", "4c", 0, 0.406, 0.25]], "relaxed_in": "r²SCAN", "starting_structure": "a calculated one from the Alexandria database"}, "ground_state": {"method": "r²SCAN", "program": "our DFT code", "energy_above_hull_meV_per_atom": 22, "magnetic_order": "antiferromagnetic", "kind_of_order_is_decided_in_this_method": false}, "notes_on_the_results": {"notes": ["By Löwdin's projections, In's p orbital along the axis of Vzz holds 0.98 electrons, and the two across it 0.80 each on average. These counts move charge from anions to cations, so they compare only between sites with like neighbours, and to about 0.03 electron. In our tests an imbalance of under 0.2 electron followed the gradient poorly.", "At Ti and Pd, a coarser mesh of k-points may change the gradient by up to a quarter, or by 0.04 × 10²¹ V/m² where it is small.", "The remaining notes are on the crystal's structure and ground state.", "Another structure of this formula, one built by analogy with a form of TiPdGa, in space group P6_3/mmc, lies 12 meV per atom below the crystal.", "The magnetic order is undecided, since the lowest states are too close to rank with confidence."]}, "run_times": {"this_property": ["Our DFT code, r²SCAN single point with electric field gradients, 2 runs (12 atoms, spin-polarised): 63 s (432 k-points) and 2.0 min (880 k-points) on 16 vCPUs (Intel Xeon).", "Our DFT code, r²SCAN single point (12 atoms, 432 k-points, spin-polarised): 66 s on 16 vCPUs (Intel Xeon).", "Together these used 66 vCPU-minutes."]}}